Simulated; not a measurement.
{"formula": "Tl2AcSbS4", "space_group": "Imma", "property": "orbital make-up of the electronic states", "method": {"name": "r²SCAN+rVV10, with Löwdin's projections of the states", "program": "our DFT code", "known_error": "In our tests on 61 crystals, our DFT code and VASP agreed within 0.05 eV on a centre and 1 point on a share nine times in ten, but another choice of orbitals often changes a share by 10 to 60% of itself, and typically moves a centre by 0.1 eV, or by 0.3 for an early metal's d and 0.7 for a metal's p."}, "notes": ["Our DFT code projects the states on free atoms' orbitals, made orthogonal by Löwdin's method, and our own script averages over energy, so counts and shares are approximate.", "A shell's centre is the mean energy of the middle 80% of its filled states, over all its element's atoms, and its marks are the means around their 10% and 90% points. Its count includes its share of the bonds, so a formally empty shell has one too.", "Energies are from the valence-band top, and states are counted down to −12 eV, or −17 for Tl 6s, Tl 6p, Ac 6d, Sb 5s, Sb 5p and S 3p. A shell may have gaps between its marks, so its centre is a mean and needn't be a level. Weight in a distant band can pull a mark far out, and the centre too.", "The shares of the highest filled and the lowest empty state are means over any states that are degenerate with them. Those within 0.3 eV can differ, since a flatter band nearby can outweigh that state.", "The rest of the states lies in shells that aren't named, such as most elements' outer s, or in no orbital, as between the atoms. Most metals' empty p shells aren't projected on, so their neighbours' counts and shares take in part of that weight.", "The d shell of Ac is wide enough to take in part of the neighbours' states, so its weight in the filled states can be too high.", "The f shell of Ac is empty in the free atom, so its count is mixed in from other states, and its weight in the filled states depends much on the projection.", "r²SCAN puts the empty f levels of Ac too low, so their share of the lowest empty states can be too high.", "These states are calculated without spin–orbit coupling, which would split Sb 5p and Tl 6p.", "The remaining notes are on the crystal's structure and ground state.", "Without spin–orbit coupling, a narrow gap in r²SCAN+rVV10 of a compound of Sb, Te, Hg or Tl can be too wide as well as too narrow.", "With spin–orbit coupling a gap in r²SCAN+rVV10 is usually too narrow, so it needn't be nearer the real one than the gap without."], "structure": {"cell": {"a": 8.332, "b": 8.853, "c": 12.127}, "sites": [["Tl", "4a", 0, 0, 0], ["Tl", "4c", 0.25, 0.25, 0.25], ["Ac", "4b", 0, 0, 0.5], ["Sb", "4d", 0.25, 0.25, 0.75], ["S", "8h", 0, 0.0355, 0.7435], ["S", "8i", 0.2345, 0.25, 0.52]], "relaxed_in": "r²SCAN+rVV10", "starting_structure": "a calculated one from the Alexandria database"}, "values": {"filled_shells": {"Tl 6s": {"electrons_per_atom": 1.9, "centre_eV": -4.38, "lower_mark_eV": -5.9, "upper_mark_eV": -0.6}, "Tl 6p": {"electrons_per_atom": 0.9, "centre_eV": null, "lower_mark_eV": null, "upper_mark_eV": -1.4}, "Ac 6d": {"electrons_per_atom": 1.8, "centre_eV": null, "lower_mark_eV": null, "upper_mark_eV": -1.0}, "Ac 5f": {"electrons_per_atom": 0.5, "centre_eV": -2.97, "lower_mark_eV": -9.4, "upper_mark_eV": -0.7}, "Sb 5s": {"electrons_per_atom": 1.9, "centre_eV": -8.04, "lower_mark_eV": -12.5, "upper_mark_eV": -0.8}, "Sb 5p": {"electrons_per_atom": 2.2, "centre_eV": null, "lower_mark_eV": null, "upper_mark_eV": -2.6}, "S 3p": {"electrons_per_atom": 4.6, "centre_eV": -2.4, "lower_mark_eV": -5.0, "upper_mark_eV": -0.9}}, "shares_within_0.3_eV_of_the_valence_band_top_percent": {"S 3p": 61, "Tl 6s": 25, "Ac 6d": 4, "Ac 5f": 3, "Sb 5s": 2, "Tl 6p": 1, "the rest": 4}, "shares_within_0.3_eV_of_the_conduction_band_bottom_percent": {"Sb 5p": 40, "Tl 6p": 29, "S 3p": 10, "Ac 5f": 3, "Ac 6d": 1, "Tl 6s": 1, "the rest": 16}, "shares_of_the_highest_filled_state_percent": {"S 3p": 51, "Tl 6s": 18, "Sb 5s": 17, "Ac 6d": 13, "the rest": 1}, "shares_of_the_lowest_empty_state_percent": {"Sb 5p": 46, "Tl 6p": 25, "S 3p": 8, "Ac 5f": 3, "the rest": 18}}, "ground_state": {"method": "r²SCAN+rVV10", "program": "our DFT code", "energy_above_hull_meV_per_atom": 77, "magnetic_order": "none"}, "notes_on_the_results": {"notes": ["Part of Tl 6p lies far down, among the s bands, which pull its lower mark down to −13.0 eV, and can pull its centre too, which comes out at −4.50 eV, so neither is given as a value.", "Part of Ac 6d lies far down, among the s bands, which pull its lower mark down to −12.5 eV, and can pull its centre too, which comes out at −4.54 eV, so neither is given as a value.", "Part of Sb 5p lies far down, among the s bands, which pull its lower mark down to −11.2 eV, and can pull its centre too, which comes out at −4.42 eV, so neither is given as a value."]}, "run_times": {"this_property": ["Our DFT code, r²SCAN+rVV10 single point with density of states (16 atoms, 5×5×5 k-mesh, 8×8×8 k-mesh for the density of states): 84 s on 16 vCPUs (Intel Xeon)."]}}